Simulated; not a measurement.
{"subject": "Diffusion of N along the coincidence interface of Ir(111) with TiN(001)", "series": ["Solutes and the host's own atoms diffusing along the coincidence interface of Ir(111) with TiN(001), in which the moving element changes", "Diffusion of N along interfaces of Ir (fcc), in which the liner or cap changes"], "method": "Plane-wave PAW r²SCAN, at a cutoff of 570 eV, with no spin–orbit coupling, zero-point energy, tunnelling or entropy. The periodic cell has 184 sites and one defect, 9.8 Å from its images. Its size is fixed, as are the atoms at its second interface, 13.5 Å away through the Ir and 8.8 Å on the other side. The perfect crystal's cell has 108 sites, and meshes that are about as dense. A learned potential proposed the defect's forms and the hops between them, some of several atoms at once, from 4.5 Å into the Ir, where heights are negative, to 1.0 Å beyond the interface. The guest wasn't tried on the sites of the TiN or inside that, where it may lie lower. An optimiser of ours then relaxed on r²SCAN's forces the forms that might be lowest, and the forms and saddles of the lowest routes, aiming at 0.03 eV/Å, on 4 k-points and with a Gaussian smearing of 0.25 eV. Those runs had no spin. Hops in which atoms pass from site to site in a ring round the cell were left out. Each relaxed hop was traced from end to end, in steps that move no atom by more than about 1 Å, so a short one may have no points but its ends and its top. No frequencies were calculated. Each energy is a single point on 25 k-points, with a search for lower electronic states, extrapolated from a smearing of 0.15 eV. There the program solves a few k-points and interpolates to the rest, and the search's trials take a coarser mesh. The other methods are such single points on r²SCAN's deciding structures, on 25 k-points, scaled to their own volume of Ir: PBEsol (480 eV, lengths × 0.9959) and RPBE (480 eV, lengths × 1.011). Lengths, charges and moments are r²SCAN's. A route is a chain of hops that carries N on without end, at least partly along the named direction, and its migration barrier is its highest point over that defect's lowest form. Each activation energy counts from the lowest state in its own cell, so where the interface binds the mover it can have a higher one than the crystal and still carry more. An activation energy adds the cost of forming that defect from the lowest state of N in the same cell, with the host's atoms taken from or given to the perfect crystal. N was made to travel only as an interstitial.", "known_errors": "In random cases without a gap, a second search, twice as hard and on another potential, changed the easiest direction's value by 0.03 eV on average (2% of the mean value), and by over 0.1 eV in 4 of 32, and the other direction's by 0.02 eV on average (1% of the mean value), and by over 0.1 eV in 3 of 32. In tests, mostly of metals' grain boundaries, a new search in a cell of about twice the area changed the easiest direction's value by 0.15 eV on average (8% of the mean value), and by over 0.1 eV in 7 of 12, and the other direction's by 0.13 eV on average (6% of the mean value), and by over 0.1 eV in 3 of 11. One ordered boundary or interface at 0 K isn't a real one, which is more disordered and has many routes.", "lab_check": "This sort missed its lab check, of activation energies along wires' interfaces. Differences between liners or caps were off by 0.39 eV, or 128% of their measured size. Real liners and caps are often amorphous, and ours are crystals.", "clean_interface": {"method": "r²SCAN", "surface_cells_of_wire_and_partner": [16, 11], "angle_between_their_shortest_lattice_vectors_deg": 4.3, "wire_strain_percent": 0, "partner_principal_strains_percent": [3.6, 0.3], "wire_thickness_A": 13.5, "partner_thickness_A": 8.8, "wire_atoms_in_a_full_layer": 16, "wire_atoms_added_at_the_interface": 0, "wires_outer_layers": [{"atoms": 16, "spacing_from_the_partners_first_layer_A": 2.41}], "pairs_across_the_interface": {"Ir-N": {"shortest_A": 2.13, "within_2.54_A": {"pairs_per_nm2": 3.9, "mean_A": 2.17}}, "Ir-Ti": {"shortest_A": 2.52, "within_3.61_A": {"pairs_per_nm2": 42.0, "mean_A": 2.97}}}, "work_of_separation_J_m2": 2.15, "work_of_parting_one_layer_within_the_wire_J_m2": 4.03, "found_by": "learned potentials' searches over translations and the number of the wire's atoms, with the lowest forms relaxed in r²SCAN. The orientation and termination were chosen, and the interface was kept sharp."}, "in_the_perfect_crystal": [{"defect": "N on a site", "searched": {"PET-MAD": {"starts": 5, "forms": 1}, "r²SCAN": {"forms": 1}}, "forms": [{"form": "A", "N": {"neighbours_A": {"Ir": [1.96, 1.96, 1.96]}, "next_atom_beyond_those_A": 2.94, "Voronoi_volume_A3": 13.2, "from_the_nearest_Ir_site_A": 1.08, "Bader_charge_e": -0.76}, "over_the_lowest_form_eV": {"r²SCAN": 0.0}}], "lowest_form_over_the_lowest_state_of_N_here_eV": {"r²SCAN": 0.93, "PBEsol": 0.96, "RPBE": 0.81}}, {"defect": "N as an interstitial", "searched": {"PET-MAD": {"starts": 23, "forms": 2, "paths": 8}, "r²SCAN": {"forms": 2, "paths": 1}}, "forms": [{"form": "A", "N": {"neighbours_A": {"Ir": [1.9, 1.9, 1.9, 1.9]}, "next_atom_beyond_those_A": 3.2, "Voronoi_volume_A3": 10.3, "Bader_charge_e": -0.93}, "over_the_lowest_form_eV": {"r²SCAN": 0.0}}, {"form": "B", "N": {"neighbours_A": {"Ir": [2.04, 2.04, 2.04, 2.04, 2.04, 2.04]}, "next_atom_beyond_those_A": 3.37, "Voronoi_volume_A3": 8.5, "Bader_charge_e": -1.0}, "over_the_lowest_form_eV": {"r²SCAN": 1.35}}], "lowest_form_over_the_lowest_state_of_N_here_eV": {"r²SCAN": 0.0, "PBEsol": 0.0, "RPBE": 0.0}, "main_hops": [{"hop": 1, "between_forms": ["A", "B"], "atoms_that_move_A": [["N", 1.67]], "N_at_the_top": {"neighbours_A": {"Ir": [1.84, 1.84, 1.89]}, "next_atom_beyond_those_A": 2.37, "Voronoi_volume_A3": 9.4, "Bader_charge_e": -0.89}, "top_over_its_two_ends_eV": {"r²SCAN": [2.26, 0.91]}, "top_over_the_lowest_form_eV": {"r²SCAN": 2.26}}], "lowest_route_in_any_direction": {"hops_in_a_repeat": 2, "repeat_A": 2.72, "highest_hop": 1, "migration_barrier_eV": {"r²SCAN": 2.26, "PBEsol": 2.1, "RPBE": 2.01}}}], "at_the_interface": [{"defect": "N on a site", "searched": {"PET-MAD": {"starts": 48, "forms": 34}, "r²SCAN": {"forms": 3}}, "forms": [{"form": "A", "N": {"height_A": -0.48, "neighbours_A": {"Ti": [1.97, 2.05], "Ir": [1.98, 2.0], "N": [2.5, 2.53]}, "next_atom_beyond_those_A": 3.09, "Voronoi_volume_A3": 11.9, "from_the_nearest_Ir_site_A": 1.35, "Bader_charge_e": -1.11}, "over_the_lowest_form_eV": {"r²SCAN": 0.0}}], "lowest_form_over_the_lowest_state_of_N_here_eV": {"r²SCAN": 0.6, "PBEsol": 0.81, "RPBE": 0.61}}, {"defect": "N as an interstitial", "searched": {"PET-MAD": {"starts": 224, "forms": 130, "paths": 1107}, "r²SCAN": {"forms": 28, "paths": 10, "further_tops_looked_at": 16}}, "forms": [{"form": "A", "N": {"height_A": -0.35, "neighbours_A": {"Ti": [1.89], "Ir": [1.92, 1.95, 2.0]}, "next_atom_beyond_those_A": 2.38, "Voronoi_volume_A3": 9.3, "Bader_charge_e": -1.08}, "over_the_lowest_form_eV": {"r²SCAN": 0.0}}, {"form": "B", "N": {"height_A": -0.34, "neighbours_A": {"Ti": [1.91], "Ir": [1.91, 1.96, 1.98]}, "next_atom_beyond_those_A": 2.46, "Voronoi_volume_A3": 9.2, "Bader_charge_e": -1.06}, "over_the_lowest_form_eV": {"r²SCAN": 0.01}}, {"form": "C", "N": {"height_A": -0.31, "neighbours_A": {"Ti": [1.93], "Ir": [1.93, 1.94, 2.01]}, "next_atom_beyond_those_A": 2.35, "Voronoi_volume_A3": 9.2, "Bader_charge_e": -1.07}, "over_the_lowest_form_eV": {"r²SCAN": 0.03}}, {"form": "D", "N": {"height_A": -0.4, "neighbours_A": {"Ti": [1.88], "Ir": [1.91, 1.97, 1.97]}, "next_atom_beyond_those_A": 2.52, "Voronoi_volume_A3": 9.4, "Bader_charge_e": -1.08}, "over_the_lowest_form_eV": {"r²SCAN": 0.11}}, {"form": "E", "N": {"height_A": -0.4, "neighbours_A": {"Ir": [1.92, 1.94, 2.0], "Ti": [1.92], "N": [2.28]}, "next_atom_beyond_those_A": 2.62, "Voronoi_volume_A3": 9.4, "Bader_charge_e": -1.06}, "over_the_lowest_form_eV": {"r²SCAN": 0.28}}, {"form": "F", "N": {"height_A": 0.69, "neighbours_A": {"N": [1.35]}, "next_atom_beyond_those_A": 1.91, "Voronoi_volume_A3": 9.1, "Bader_charge_e": -0.88}, "over_the_lowest_form_eV": {"r²SCAN": 0.97}}, {"form": "G", "N": {"height_A": -0.38, "neighbours_A": {"Ir": [1.88, 1.98, 2.0], "Ti": [2.0], "N": [2.17]}, "next_atom_beyond_those_A": 2.59, "Voronoi_volume_A3": 9.4, "Bader_charge_e": -1.01}, "over_the_lowest_form_eV": {"r²SCAN": 1.09}}], "lowest_form_over_the_lowest_state_of_N_here_eV": {"r²SCAN": 0.0, "PBEsol": 0.0, "RPBE": 0.0}, "main_hops": [{"hop": 1, "between_forms": ["B", "D"], "atoms_that_move_A": [["N", 1.8]], "N_at_the_top": {"height_A": -0.4, "neighbours_A": {"Ir": [1.87, 1.87], "Ti": [1.91]}, "next_atom_beyond_those_A": 2.45, "Voronoi_volume_A3": 10.4, "Bader_charge_e": -1.02}, "top_over_its_two_ends_eV": {"r²SCAN": [1.42, 1.33]}, "top_over_the_lowest_form_eV": {"r²SCAN": 1.43}}, {"hop": 2, "between_forms": ["F", "E"], "atoms_that_move_A": [["N", 1.76]], "N_at_the_top": {"height_A": 0.3, "neighbours_A": {"N": [1.36]}, "next_atom_beyond_those_A": 1.93, "Voronoi_volume_A3": 8.9, "Bader_charge_e": -0.75}, "top_over_its_two_ends_eV": {"r²SCAN": [0.53, 1.21]}, "top_over_the_lowest_form_eV": {"r²SCAN": 1.5}}, {"hop": 3, "between_forms": ["F", "A"], "atoms_that_move_A": [["N", 1.75]], "N_at_the_top": {"height_A": 0.27, "neighbours_A": {"N": [1.71], "Ti": [1.98, 1.98], "Ir": [1.98, 2.21]}, "next_atom_beyond_those_A": 2.58, "Voronoi_volume_A3": 8.8, "Bader_charge_e": -0.92}, "top_over_its_two_ends_eV": {"r²SCAN": [0.54, 1.51]}, "top_over_the_lowest_form_eV": {"r²SCAN": 1.51}}, {"hop": 4, "between_forms": ["A", "G"], "atoms_that_move_A": [["N", 2.02]], "N_at_the_top": {"height_A": 0.14, "neighbours_A": {"N": [1.37]}, "next_atom_beyond_those_A": 1.99, "Voronoi_volume_A3": 8.6, "Bader_charge_e": -0.76}, "top_over_its_two_ends_eV": {"r²SCAN": [1.57, 0.48]}, "top_over_the_lowest_form_eV": {"r²SCAN": 1.57}}], "lowest_route_along_[-101]": {"hops_in_a_repeat": 10, "repeat_A": {"[-101]": 2.72, "[1-21]": 9.42}, "highest_hop": 4, "migration_barrier_eV": {"r²SCAN": 1.57, "PBEsol": 1.28, "RPBE": 1.4}}, "lowest_route_along_[1-21]": {"hops_in_a_repeat": 10, "repeat_A": {"[-101]": 2.72, "[1-21]": 9.42}, "highest_hop": 4, "migration_barrier_eV": {"r²SCAN": 1.57, "PBEsol": 1.28, "RPBE": 1.4}}}], "result": {"in the perfect crystal": {"carried_in_r²SCAN_by": "N as an interstitial", "activation_energy_eV": {"r²SCAN": 2.26, "PBEsol": 2.1, "RPBE": 2.01}}, "along [-101]": {"carried_in_r²SCAN_by": "N as an interstitial", "activation_energy_eV": {"r²SCAN": 1.57, "PBEsol": 1.28, "RPBE": 1.4}}, "along [1-21]": {"carried_in_r²SCAN_by": "N as an interstitial", "activation_energy_eV": {"r²SCAN": 1.57, "PBEsol": 1.28, "RPBE": 1.4}}, "segregation_energy_eV_negative_if_bound": {"r²SCAN": -2.01, "PBEsol": -2.23, "RPBE": -1.96}, "easiest_top_over_the_lowest_state_in_the_perfect_crystal_eV": {"r²SCAN": -0.44, "PBEsol": -0.94, "RPBE": -0.56}, "easiest_direction_less_the_perfect_crystal_eV": {"r²SCAN": -0.69, "PBEsol": -0.82, "RPBE": -0.61}, "agreement": "The methods agree on the sign. In r²SCAN, PBEsol and RPBE the activation energy is lower along the interface. They span 0.21 eV, or 26% of the largest.", "with_the_segregation_energy_counted": {"about": "That difference plus the segregation energy is the change in the activation energy of the flux of N, while it's dilute and in equilibrium with the perfect crystal. A strongly bound one soon fills its sites, and then gains less.", "easiest_direction_less_the_perfect_crystal_eV": {"r²SCAN": -2.7, "PBEsol": -3.05, "RPBE": -2.57}, "agreement": "The methods agree on the sign. In r²SCAN, PBEsol and RPBE that flux has a lower activation energy along the interface. They span 0.48 eV, or 16% of the largest."}, "log10_rates": {"about": "The common logarithm of (kT/h) exp(−E/kT), per second, with that activation energy as E. The prefactor is assumed, and entropies and correlation are left out, so it may be off by a few powers of ten.", "at_100_C": {"easiest direction": {"r²SCAN": -8.3, "PBEsol": -4.4, "RPBE": -6.0, "spread": 3.9}, "perfect crystal": {"r²SCAN": -17.6, "PBEsol": -15.5, "RPBE": -14.3, "spread": 3.3}}, "at_400_C": {"easiest direction": {"r²SCAN": 1.4, "PBEsol": 3.6, "RPBE": 2.7, "spread": 2.2}, "perfect crystal": {"r²SCAN": -3.8, "PBEsol": -2.6, "RPBE": -1.9, "spread": 1.9}}}}, "structures": {"of": "N as an interstitial, at the interface, relaxed in r²SCAN", "cell_A": [[-2.7187, 9.4178, 0.0], [-10.8748, 0.0, 0.0], [0.2571, 1.3973, 22.3014]], "interface_at_z_A": 11.15, "symbols": "Ir Ir Ir Ir Ir Ir Ir Ir Ir Ir Ir Ir Ir Ir Ir Ir Ti N Ti N Ti N Ti N Ti N Ti N Ti N Ti N Ti N Ti N Ti N Ir Ir Ir Ir Ir Ir Ir Ir Ir Ir Ir Ir Ir Ir Ir Ir Ir Ir Ir Ir Ir Ir Ir Ir Ir Ir Ir Ir Ir Ir Ir Ir Ir Ir Ir Ir Ir Ir Ir Ir Ir Ir Ir Ir Ir Ir Ir Ir Ir Ir Ir Ir Ir Ir Ir Ir Ir Ir Ir Ir Ir Ir Ir Ir Ir Ir Ir Ir Ir Ir Ir Ir Ir Ir Ir Ir Ir Ir Ir Ir N N N N N N N N N N N Ti Ti Ti Ti Ti Ti Ti Ti Ti Ti Ti Ti N Ti N Ti N Ti N Ti N Ti N Ti N Ti N Ti N Ti N Ti N Ti N Ti N Ti N Ti N Ti N Ti N Ti N Ti N Ti N Ti N Ti N N", "lowest_form_A": [[5.64, -7.23, 20.87], [4.22, -4.86, 20.9], [2.88, -2.5, 21.18], [1.54, -0.16, 21.24], [8.39, -7.2, 21.12], [6.99, -4.83, 21.12], [5.62, -2.49, 21.13], [4.29, -0.17, 20.91], [11.13, -7.21, 20.89], [9.7, -4.83, 20.84], [8.35, -2.45, 20.89], [7.03, -0.14, 21.14], [2.91, -7.22, 21.27], [12.44, -4.86, 21.28], [11.09, -2.5, 21.24], [9.74, -0.16, 21.19], [8.0, -3.96, 18.77], [10.11, -4.37, 18.76], [10.46, -2.0, 18.84], [1.76, -2.56, 18.61], [9.67, -6.52, 18.77], [11.78, -6.96, 18.81], [12.21, -4.51, 18.84], [3.54, -5.06, 18.79], [3.95, -3.01, 18.84], [5.96, -3.45, 18.52], [8.66, 0.41, 18.85], [10.9, -0.01, 18.61], [3.19, -7.45, 18.81], [5.22, -7.68, 18.72], [5.65, -5.52, 18.77], [7.66, -6.02, 18.47], [2.19, -0.53, 18.81], [4.23, -0.82, 18.7], [7.31, -8.08, 18.77], [6.63, 0.84, 18.51], [6.28, -1.28, 18.84], [8.4, -1.81, 18.75], [3.98, 0.0, 0.93], [5.33, -7.05, 0.94], [3.98, -4.7, 1.03], [2.64, -2.32, 1.08], [6.73, 0.06, 1.0], [8.09, -7.02, 0.98], [6.73, -4.68, 0.99], [5.35, -2.34, 1.01], [9.44, 0.02, 1.09], [10.78, -7.05, 1.03], [9.42, -4.68, 1.0], [8.08, -2.31, 1.04], [1.29, 0.04, 1.1], [2.66, -7.03, 1.12], [12.17, -4.7, 1.13], [10.81, -2.35, 1.13], [5.35, -0.75, 3.2], [6.71, -7.82, 3.18], [5.37, -5.46, 3.21], [4.01, -3.1, 3.26], [8.06, -0.76, 3.24], [9.42, -7.82, 3.22], [8.06, -5.46, 3.21], [6.71, -3.11, 3.21], [10.81, -0.76, 3.27], [12.16, -7.82, 3.26], [10.78, -5.47, 3.25], [9.41, -3.12, 3.25], [2.66, -0.75, 3.26], [4.02, -7.8, 3.28], [2.67, -5.46, 3.3], [1.3, -3.11, 3.29], [6.69, -1.52, 5.45], [8.04, -8.58, 5.44], [6.7, -6.24, 5.47], [5.35, -3.89, 5.48], [9.44, -1.54, 5.42], [10.78, -8.6, 5.42], [9.42, -6.25, 5.43], [8.05, -3.89, 5.44], [1.3, -1.52, 5.49], [2.66, -8.59, 5.46], [12.16, -6.24, 5.45], [10.8, -3.89, 5.44], [4.0, -1.53, 5.49], [5.39, -8.58, 5.46], [4.03, -6.23, 5.5], [2.66, -3.88, 5.51], [8.06, -2.3, 7.6], [6.71, 0.08, 7.6], [8.07, -7.0, 7.66], [6.71, -4.67, 7.68], [10.8, -2.31, 7.62], [9.44, 0.04, 7.59], [10.8, -7.02, 7.61], [9.44, -4.65, 7.62], [2.66, -2.29, 7.79], [1.31, 0.06, 7.66], [2.65, -7.01, 7.64], [12.16, -4.66, 7.64], [5.35, -2.32, 7.69], [4.0, 0.04, 7.73], [5.39, -7.02, 7.8], [4.03, -4.65, 7.8], [9.41, -3.2, 9.85], [7.92, -0.69, 9.81], [9.44, -7.82, 9.81], [8.1, -5.45, 9.84], [12.12, -3.14, 9.86], [10.86, -0.67, 9.81], [12.16, -7.78, 9.81], [10.8, -5.45, 9.83], [3.98, -3.11, 10.26], [2.58, -0.76, 10.18], [3.97, -7.83, 9.88], [2.59, -5.49, 9.87], [6.71, -3.1, 9.85], [5.34, -0.74, 9.87], [6.76, -7.83, 10.18], [5.35, -5.49, 10.25], [3.84, -3.04, 12.38], [6.33, -1.39, 12.55], [5.54, -5.59, 12.38], [8.06, -3.92, 12.58], [10.58, -2.34, 12.67], [7.26, -8.14, 12.32], [9.77, -6.44, 12.56], [12.22, -4.74, 12.61], [8.77, 0.49, 12.57], [3.02, -7.26, 12.56], [2.12, -0.47, 12.34], [1.67, -2.57, 12.31], [4.25, -0.9, 12.26], [3.4, -5.19, 12.3], [5.95, -3.47, 12.29], [8.4, -1.9, 12.34], [5.13, -7.73, 12.27], [7.73, -6.08, 12.28], [10.17, -4.34, 12.16], [6.77, 0.7, 12.26], [11.84, -6.77, 12.12], [10.76, 0.15, 12.33], [3.83, -3.02, 14.48], [5.93, -3.48, 14.46], [6.31, -1.3, 14.49], [8.42, -1.75, 14.54], [5.52, -5.59, 14.46], [7.66, -6.04, 14.44], [8.06, -3.96, 14.51], [10.14, -4.34, 14.62], [10.51, -2.14, 14.53], [1.75, -2.6, 14.5], [7.28, -8.15, 14.44], [6.68, 0.82, 14.44], [9.82, -6.49, 14.49], [11.86, -6.87, 14.61], [12.24, -4.72, 14.56], [3.46, -5.15, 14.53], [8.78, 0.44, 14.52], [10.88, -0.02, 14.47], [3.07, -7.3, 14.56], [5.18, -7.73, 14.45], [2.11, -0.46, 14.47], [4.2, -0.88, 14.44], [5.93, -3.39, 16.58], [8.05, -3.88, 16.64], [8.4, -1.76, 16.66], [10.5, -2.17, 16.69], [7.65, -6.05, 16.55], [9.77, -6.45, 16.64], [10.15, -4.3, 16.7], [12.25, -4.74, 16.73], [1.77, -2.54, 16.62], [3.85, -3.0, 16.61], [6.68, 0.78, 16.58], [8.77, 0.39, 16.68], [11.87, -6.87, 16.76], [3.09, -7.28, 16.71], [3.46, -5.18, 16.69], [5.56, -5.59, 16.58], [10.87, -0.0, 16.62], [2.12, -0.44, 16.61], [5.2, -7.74, 16.58], [7.28, -8.15, 16.58], [4.22, -0.84, 16.58], [6.31, -1.31, 16.64], [9.41, -1.44, 10.8]], "top_of_the_easiest_route_A": [[5.64, -7.23, 20.87], [4.22, -4.86, 20.9], [2.88, -2.5, 21.18], [1.54, -0.16, 21.24], [8.39, -7.2, 21.12], [6.99, -4.83, 21.12], [5.62, -2.49, 21.13], [4.29, -0.17, 20.91], [11.13, -7.21, 20.89], [9.7, -4.83, 20.84], [8.35, -2.45, 20.89], [7.03, -0.14, 21.14], [2.91, -7.22, 21.27], [12.44, -4.86, 21.28], [11.09, -2.5, 21.24], [9.74, -0.16, 21.19], [8.0, -3.96, 18.77], [10.11, -4.37, 18.76], [10.46, -2.0, 18.84], [1.76, -2.56, 18.61], [9.67, -6.52, 18.77], [11.78, -6.96, 18.81], [12.21, -4.51, 18.84], [3.54, -5.06, 18.79], [3.95, -3.01, 18.84], [5.96, -3.45, 18.52], [8.66, 0.41, 18.85], [10.9, -0.01, 18.61], [3.19, -7.45, 18.81], [5.22, -7.68, 18.72], [5.65, -5.52, 18.77], [7.66, -6.02, 18.47], [2.19, -0.53, 18.81], [4.23, -0.82, 18.7], [7.31, -8.08, 18.77], [6.63, 0.84, 18.51], [6.28, -1.28, 18.84], [8.4, -1.81, 18.75], [3.99, 0.0, 0.94], [5.34, -7.06, 0.95], [3.99, -4.7, 1.04], [2.65, -2.32, 1.08], [6.74, 0.05, 1.0], [8.1, -7.03, 0.98], [6.74, -4.69, 0.99], [5.36, -2.34, 1.01], [9.44, 0.02, 1.09], [10.79, -7.05, 1.04], [9.43, -4.68, 1.01], [8.09, -2.32, 1.04], [1.3, 0.04, 1.1], [2.67, -7.04, 1.12], [12.18, -4.7, 1.14], [10.82, -2.35, 1.13], [5.36, -0.76, 3.2], [6.73, -7.83, 3.21], [5.38, -5.48, 3.22], [4.03, -3.11, 3.26], [8.07, -0.76, 3.25], [9.43, -7.82, 3.23], [8.07, -5.48, 3.21], [6.72, -3.12, 3.22], [10.82, -0.76, 3.28], [12.17, -7.83, 3.26], [10.79, -5.48, 3.26], [9.43, -3.13, 3.26], [2.67, -0.75, 3.27], [4.04, -7.82, 3.29], [2.68, -5.47, 3.31], [1.32, -3.12, 3.29], [6.7, -1.54, 5.46], [8.07, -8.6, 5.47], [6.72, -6.26, 5.48], [5.37, -3.9, 5.5], [9.45, -1.55, 5.43], [10.8, -8.6, 5.43], [9.43, -6.25, 5.45], [8.06, -3.9, 5.45], [1.32, -1.53, 5.49], [2.67, -8.6, 5.47], [12.18, -6.25, 5.45], [10.82, -3.9, 5.44], [4.02, -1.54, 5.5], [5.4, -8.6, 5.51], [4.04, -6.25, 5.51], [2.68, -3.89, 5.52], [8.09, -2.31, 7.61], [6.73, 0.05, 7.62], [8.09, -7.03, 7.68], [6.74, -4.69, 7.7], [10.8, -2.33, 7.6], [9.46, 0.01, 7.62], [10.82, -7.04, 7.61], [9.45, -4.68, 7.61], [2.67, -2.32, 7.77], [1.3, 0.04, 7.68], [2.67, -7.02, 7.65], [12.18, -4.67, 7.66], [5.37, -2.34, 7.72], [4.02, 0.02, 7.77], [5.42, -7.03, 7.8], [4.06, -4.68, 7.8], [9.41, -3.14, 9.82], [8.07, -0.77, 9.84], [9.5, -7.84, 9.83], [8.16, -5.46, 9.86], [12.15, -3.16, 9.83], [10.79, -0.73, 9.88], [12.2, -7.82, 9.82], [10.84, -5.49, 9.83], [4.02, -3.13, 10.2], [2.65, -0.74, 10.14], [3.99, -7.85, 9.9], [2.62, -5.5, 9.87], [6.77, -3.1, 9.87], [5.4, -0.76, 9.9], [6.82, -7.85, 10.18], [5.39, -5.5, 10.23], [3.83, -3.04, 12.36], [6.33, -1.37, 12.53], [5.52, -5.59, 12.37], [8.02, -3.93, 12.56], [10.42, -2.3, 12.49], [7.26, -8.14, 12.32], [9.75, -6.44, 12.57], [12.19, -4.72, 12.61], [8.77, 0.47, 12.53], [3.01, -7.2, 12.58], [2.14, -0.47, 12.33], [1.78, -2.62, 12.43], [4.24, -0.88, 12.28], [3.4, -5.19, 12.3], [5.92, -3.48, 12.29], [8.27, -1.91, 12.14], [5.15, -7.71, 12.26], [7.67, -6.06, 12.29], [10.05, -4.42, 12.11], [6.75, 0.72, 12.25], [11.81, -6.73, 12.13], [10.75, 0.32, 12.28], [3.85, -3.02, 14.51], [5.92, -3.47, 14.45], [6.32, -1.31, 14.48], [8.41, -1.75, 14.51], [5.52, -5.59, 14.48], [7.65, -6.03, 14.44], [8.05, -3.91, 14.5], [10.13, -4.32, 14.58], [10.49, -2.13, 14.54], [1.74, -2.59, 14.5], [7.28, -8.16, 14.45], [6.67, 0.83, 14.44], [9.8, -6.48, 14.5], [11.84, -6.86, 14.61], [12.22, -4.71, 14.55], [3.45, -5.14, 14.54], [8.78, 0.4, 14.49], [10.87, -0.01, 14.44], [3.06, -7.29, 14.58], [5.18, -7.72, 14.45], [2.08, -0.44, 14.44], [4.2, -0.88, 14.45], [5.93, -3.39, 16.58], [8.05, -3.87, 16.63], [8.4, -1.76, 16.65], [10.5, -2.16, 16.65], [7.66, -6.04, 16.54], [9.77, -6.44, 16.64], [10.14, -4.3, 16.68], [12.24, -4.74, 16.73], [1.77, -2.54, 16.6], [3.85, -3.0, 16.63], [6.68, 0.78, 16.58], [8.77, 0.39, 16.67], [11.86, -6.86, 16.75], [3.08, -7.28, 16.71], [3.46, -5.17, 16.69], [5.55, -5.59, 16.59], [10.85, -0.01, 16.6], [2.12, -0.43, 16.6], [5.2, -7.74, 16.58], [7.28, -8.15, 16.58], [4.22, -0.84, 16.57], [6.31, -1.31, 16.64], [11.04, -2.11, 11.3]]}, "run_times": ["search for forms and paths on the learned potential PET-MAD, 17 runs (108 to 185 atoms): 1 to 3,180 s each on 8 vCPUs (AMD EPYC, AMD EPYC 9755, Intel Xeon).", "search for forms and paths on the learned potential PET-MAD, 2 runs (184 to 185 atoms): 24 to 9,381 s each on 16 vCPUs (AMD EPYC 9755, Intel Xeon).", "force constants on the learned potential PET-MAD, from which DFT's optimiser starts, 13 runs (184 to 185 atoms): 66 to 350 s each on 8 vCPUs (AMD EPYC, AMD EPYC 9755, Intel Xeon).", "r²SCAN relaxations of forms, paths and saddles in the DFT code, 14 runs (184 to 185 atoms): 27 to 477 s each on one H100.", "r²SCAN single point, with a search for lower electronic states, in the DFT code, 16 runs (108 to 185 atoms): 39 to 59 s each on one H100.", "PBEsol stresses of the perfect crystal, for its lattice, in the DFT code (1 atoms): 5 s on 16 vCPUs (AMD EPYC).", "PBEsol single point, with a search for lower electronic states, in the DFT code, 8 runs (108 to 185 atoms): 26 to 34 s each on one H100.", "RPBE stresses of the perfect crystal, for its lattice, in the DFT code (1 atoms): 5 s on 16 vCPUs (AMD EPYC).", "RPBE single point, with a search for lower electronic states, in the DFT code, 8 runs (108 to 185 atoms): 23 to 43 s each on one H100.", "r²SCAN single point, with a search for lower electronic states, in the DFT code, 2 runs (108 to 184 atoms): 49 to 58 s each on one H200.", "PBEsol single point, with a search for lower electronic states, in the DFT code, 2 runs (108 to 184 atoms): 20 to 29 s each on one H200.", "RPBE single point, with a search for lower electronic states, in the DFT code, 2 runs (108 to 184 atoms): 27 to 30 s each on one H200.", "r²SCAN relaxations of forms, paths and saddles in the DFT code, 4 runs (108 to 109 atoms): 293 to 2,140 s each on 8 vCPUs (AMD EPYC, Intel Xeon)."]}